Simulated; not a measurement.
{"formula": "Ti3FeRh2Al3", "space_group": "P-62m", "property": "electric field gradients and quadrupole couplings", "method": {"name": "r²SCAN", "program": "dft", "known_error": "In our tests on 74 crystals, none a known magnet or with a U, 83 quadrupole couplings lay typically 10% from the measured ones, but small ones can be far off, and in four salts with nearly degenerate d orbitals Fe's Mössbauer splittings were mostly 1.6 to 3 times too large."}, "notes": ["The gradients are for atoms at rest. Vzz is the tensor's principal value of largest size. A coupling is the size of eQVzz/h, for the isotope's tabulated quadrupole moment Q (Stone, IAEA, INDC(NDS)-0833, 2021).", "The gradients are those of the magnetic state, whose order, uneven filling of the orbitals or slight distortion can give a site a gradient or an asymmetry that the structure's symmetry forbids. Where it makes a site's atoms differ, the largest is given. An NQR line leaves out the hyperfine field of that order, which would split it.", "The remaining notes are on the crystal's structure and ground state.", "r²SCAN puts the magnetic metals Cr, Fe and Co too low in energy beside many of their compounds, so one that has been made can seem unstable, most of all where that element is among its competing phases.", "r²SCAN can give a metal moments that are too large, or that the real one lacks, and can choose the wrong order."], "caution": "Some of these results are doubtful; see the notes after them.", "structure": {"cell": {"a": 7.157, "c": 2.946}, "sites": [["Ti", "3f", 0.2659, 0, 0], ["Fe", "1b", 0, 0, 0.5], ["Rh", "2c", "1/3", "2/3", 0], ["Al", "3g", 0.6182, 0, 0.5]], "relaxed_in": "r²SCAN", "starting_structure": "a calculated one from the Alexandria database"}, "values": {"sites": {"Ti": {"Vzz_1e21_V_per_m2": 2.91, "asymmetry": 0.37, "isotope": "49Ti", "quadrupole_coupling_size_MHz": 17.4, "highest_NQR_line_MHz": 3.68}, "Fe": {"Vzz_1e21_V_per_m2": 3.29, "asymmetry": 0.01}, "Rh": {"Vzz_1e21_V_per_m2": 3.34, "asymmetry": 0.01}, "Al": {"Vzz_1e21_V_per_m2": 0.68, "asymmetry": 0.48, "Vzz_axis": "along c (towards a neighbouring Al)", "isotope": "27Al", "quadrupole_coupling_size_MHz": 2.4, "highest_NQR_line_MHz": 0.691}}}, "ground_state": {"method": "r²SCAN", "program": "dft", "energy_above_hull_meV_per_atom": 82, "magnetic_order": "antiferromagnetic", "kind_of_order_is_decided_in_this_method": false}, "notes_on_the_results": {"notes": ["By Löwdin's projections, Al's p orbital along the axis of Vzz holds 0.79 electrons, and the two across it 0.87 each on average. These counts move charge from anions to cations, so they compare only between sites with like neighbours, and to about 0.03 electron. In our tests an imbalance of under 0.2 electron followed the gradient poorly.", "At Ti, Fe and Rh, a coarser mesh of k-points may change the gradient by up to a quarter, or by 0.04 × 10²¹ V/m² where it is small.", "The remaining notes are on the crystal's structure and ground state.", "The magnetic order is undecided, since the lowest states are too close to rank with confidence."]}, "run_times": {"this_property": ["r²SCAN single point with electric field gradients, 2 runs (18 atoms, spin-polarised): 2.0 min (330 k-points) and 3.2 min (728 k-points) on 16 vCPUs (AMD EPYC).", "r²SCAN single point (18 atoms, 330 k-points, spin-polarised): 2.3 min on 16 vCPUs (AMD EPYC).", "Together these used 2.0 vCPU-hours."]}}